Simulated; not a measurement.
{"formula": "Rb2PdC2", "space_group": "P-3m1", "property": "spin–orbit splittings at the band edges", "method": {"name": "r²SCAN with spin–orbit coupling", "program": "dft", "known_error": "In our tests on 11 semiconductors with no atom heavier than tellurium, r²SCAN's split-off energies were typically 5% under the measured ones (in Carrier and Wei, arXiv:cond-mat/0403409), while its gaps are usually too narrow, and its spin splittings have had only one test against measurement (Sakano et al., arXiv:1205.3005)."}, "notes": ["The bands, and so the gap, were made self-consistent with spin–orbit coupling, with no atom moved.", "The crystal has an inversion, which with time reversal keeps every level twofold, so no band's spins are split.", "The remaining notes are on the crystal's structure and ground state.", "In an intermetallic compound, boride, carbide or silicide of a transition metal, the gap in r²SCAN can be too wide as well as too narrow."], "values": {"r²SCAN_gap_without_the_coupling_eV": 1.73, "r²SCAN_gap_with_the_coupling_eV": 1.65, "valence_top_at": "L", "conduction_bottom_at": "L", "valence_spin_splitting_meV": 0, "valence_spin_splitting_coefficient_α_eV_Å": 0, "conduction_spin_splitting_meV": 0, "conduction_spin_splitting_coefficient_α_eV_Å": 0}, "measured": ["Measured: optical gap 2.77 eV (at the absorption edge's inflection point, at an unstated temperature, by diffuse reflectance, on a powder)."], "structure": {"cell": {"a": 5.386, "c": 5.267}, "sites": [["Rb", "2d", "1/3", "2/3", 0.2834], ["Pd", "1a", 0, 0, 0], ["C", "2c", 0, 0, 0.3801]], "relaxed_in": "r²SCAN", "starting_structure": "a measured one from the Crystallography Open Database"}, "ground_state": {"method": "r²SCAN", "program": "dft", "energy_above_hull_meV_per_atom": 0, "magnetic_order": "none"}, "notes_on_the_results": {"notes": ["Without the coupling, neither edge is a threefold level that lies clear of the other bands, so no split-off energy is given."]}, "run_times": {"this_property": ["r²SCAN+SOC single point with band energies (5 atoms, 5×5×5 k-mesh, with a search for the band edges over many further k-points): 6 s on 16 vCPUs (AMD EPYC)."]}}